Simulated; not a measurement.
{"formula": "KNaGa2Cl8", "space_group": "R-3", "property": "band gap", "method": {"name": "HSE06, without phonons or spin–orbit coupling, but for the values that name the coupling", "program": "dft"}, "structure": {"cell": {"a": 6.355, "c": 26.858}, "sites": [["K", "3a", 0, 0, 0], ["Na", "3b", 0, 0, 0.5], ["Ga", "6c", 0, 0, 0.2523], ["Cl", "6c", 0, 0, 0.3334], ["Cl", "18f", -0.0065, 0.3542, 0.4394]], "relaxed_in": "r²SCAN+rVV10", "starting_structure": "a calculated one from the Alexandria database"}, "values": {"band_gap_eV": 6.05, "gap_type": "direct", "valence_top_at": "Γ", "conduction_bottom_at": "Γ", "least_direct_gap_eV": 6.05, "band_gap_with_spin_orbit_eV": 6.02}, "ground_state": {"method": "r²SCAN+rVV10", "program": "dft", "energy_above_hull_meV_per_atom": 4, "band_gap_eV": 5.17, "magnetic_order": "none"}, "notes_on_the_results": {"notes": ["The gap with spin–orbit coupling is HSE06's, less the 0.03 eV that the coupling takes from the gap in r²SCAN on this structure."], "on_the_method": {"known_error": "In our tests on 19 halides to which it gave over 6 eV, HSE06 was 2 eV narrower than the measured gap on average."}}, "run_times": {"this_property": ["HSE06 single point with band energies (12 atoms, 25 k-points, bands at 5 k-points): 30 s on 16 vCPUs (Intel Xeon).", "r²SCAN single point, 2 runs (12 atoms): 5 s (32 k-points) and 22 s (196 k-points) on 4 vCPUs (Intel Xeon).", "r²SCAN single point with band energies, 2 runs (12 atoms, 32 k-points): 16 s (bands at 33 k-points) and 25 s (bands at 50 k-points) on 4 vCPUs (Intel Xeon).", "r²SCAN+SOC single point with band energies (12 atoms, 32 k-points, with a search for the band edges over many further k-points): 6 s on 16 vCPUs (Intel Xeon).", "Together these used 14 vCPU-minutes.", "Of these, the runs added for a study of the band edges with spin–orbit coupling (methods run: r²SCAN, r²SCAN+SOC) used 6.1 vCPU-minutes.", "A calculation may also rest on runs that weren't added for it."]}}